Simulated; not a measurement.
{"material": "amorphous Ni₅₀W₂₈B₂₂", "nominal_atomic_percent": {"B": 22.0, "Ni": 50.0, "W": 28.0}, "how_its_cells_were_made": "The learned potential PET-MAD-S 1.6 cooled 6 melts of about 100 atoms (starting temperature 4000 to 4200 K) at 110 to 120 K/ps, with its pressure corrected to DFT's, to 45% of their starting temperature, and then to 300 K in a few ps. VASP, in r²SCAN at one k-point, without spin, then relaxed each glass's atoms and volume at 0 K. So fast a quench leaves more disorder than a real glass has, and the composition may really crystallise or unmix.", "cells": 6, "density": {"method": "The volume that VASP's r²SCAN gave after the learned potential's quench.", "known_error": "Against 31 measured amorphous metals it was 3% high on average, and its root-mean-square error in a change was 9%.", "g_per_cm3": 12.5}, "resistivity": {"method": "Calculated by the Kubo–Greenwood formula, in r²SCAN without spin, by our plane-wave PAW DFT code, at 500 eV on a shifted 3×3×3 mesh. The formula's delta function is broadened to a half-width of 0.1 eV at 1/e of its height. The cells' conductivities are averaged over the axes and then over the cells. The structure is VASP's relaxed one, with no thermal motion, so the temperature enters only by the Fermi function. Spin–orbit coupling, localisation beyond the cell, and a real sample's impurities, voids and surfaces are left out.", "known_error": "It narrowly missed our bar on 93 measured amorphous metals with under 40% of Mn, Fe and Co. It was about 10% low on average, and the root-mean-square error of the logarithm was 26% (32% among films), against 53% for one constant. By a split made afterwards, the 71 that are based on transition metals give 21% against 28%, with 83% of clearly different pairs in the right order, where our bar is 85%. All ten that measure over 300 µΩ cm came out at 0.4 to 0.7 of that. Only one of the 93 held nitrogen, and none was a boride or phosphide of an early transition metal.", "numerical_tests": "In tests on other cells, a 4×4×4 mesh moved seven resistivities by −2 to +7%. In PBEsol, 200 atoms moved three glasses' by about 1%, and raised a better conductor's by 19%. Our own sum on VASP's matrix elements agreed within 3% in three cells, in r²SCAN and PBEsol.", "cautions": ["Some of these results are doubtful; see the notes after them."], "at_300_k_microohm_cm": 157.0, "its_standard_error_over_the_cells": 5.0, "by_cell_microohm_cm": {"1": 142.0, "2": 154.0, "3": 182.0, "4": 159.0, "5": 155.0, "6": 154.0}, "at_other_broadenings_microohm_cm": {"0.05 eV": 160.0, "0.2 eV": 156.0, "0.4 eV": 152.0}, "notes_on_the_results": {"cautions": ["In cells 3 and 6, the program found no broadening at which the conductivity is level at 300 K.", "Among the checked alloys that were calculated at 100 to 200 µΩ cm, one constant did as well as this method (22%), so a small difference from another such alloy may not be real."]}}, "thermal_conductivity": {"method": "The electrons' part is from the same Kubo–Greenwood sums, in r²SCAN without spin, by our plane-wave PAW DFT code. The vibrations' part is by the harmonic theory of Allen and Feldman, in r²SCAN without spin, by our plane-wave PAW DFT code. That relaxed the atoms of cells 1 and 2 again, and found the force constants by perturbation theory, at 500 eV and Γ with the levels smeared by 0.2 eV. They were interpolated to 4×4×4 wavevectors, and the theory's delta function was given a standard deviation of 0.67 meV. The structure is frozen at every temperature. Anharmonicity and the long free paths of sound waves are left out.", "known_error": "It failed our check on 17 totals from laboratories, with a root-mean-square error of the logarithm of 44%, against 42% for a guess from one resistivity for all. Without one paper's three Fe–Sn films, whose values are indirect, those are 27 and 39%. By a split made afterwards, the seven non-magnetic ones, all bulk glasses of Zr or Pd, give 9 and 15%, but are too few to judge by. The electrons' part has the resistivity's error. In five non-magnetic glasses the vibrations' part was 0.4 to 0.8 of what the measured total leaves after the Wiedemann–Franz law. Only room temperature was compared.", "total_at_300_k_w_per_m_k": 5.21, "electrons_part_at_300_k_w_per_m_k": 4.62, "their_lorenz_number_v2_per_k2": 2.41e-08, "vibrations_part_at_300_k_w_per_m_k": 0.6, "total_by_temperature_w_per_m_k": {"100 K": 2.01, "150 K": 2.86, "200 K": 3.66, "250 K": 4.44, "300 K": 5.21, "400 K": 6.76, "500 K": 8.32, "600 K": 9.87}}, "thermopower": {"method": "The same Kubo–Greenwood sums, in r²SCAN without spin, by our plane-wave PAW DFT code.", "known_error": "It isn't converged in the mesh or the broadening, and halving or doubling that flipped its sign in about a third of 270 alloys. In three papers' nine glasses, eight of them based on Ca or Ga, its sign was right, and its root-mean-square error was 4 µV/K, against 6 for guessing zero. It didn't follow their changes with composition.", "at_300_k_microvolt_per_k": 0.7, "its_standard_error_over_the_cells": 0.8, "at_other_broadenings_microvolt_per_k": {"0.05 eV": 1.1, "0.2 eV": 1.2}}, "density_of_states": {"method": "Our sums over the same levels, in r²SCAN without spin, by our plane-wave PAW DFT code, each broadened by exp(−x²/s²) with s = 0.15 eV, and counting both spins.", "known_error": "It wasn't checked against measurements. A measured Sommerfeld coefficient is larger than the bare one, by the electrons' coupling to vibrations and spins.", "at_the_fermi_level_per_ev_and_atom": 0.64, "bare_sommerfeld_coefficient_mj_per_k2_and_mole_of_atoms": 1.5, "by_depth_below_the_fermi_level_per_ev_and_atom": {"0.5 eV": 0.89, "1 eV": 1.2, "1.5 eV": 1.46, "2 eV": 1.42, "2.5 eV": 1.43, "3 eV": 1.5, "3.5 eV": 1.39, "4 eV": 1.12, "4.5 eV": 0.84, "5 eV": 0.59, "5.5 eV": 0.46, "6 eV": 0.39, "6.5 eV": 0.34, "7 eV": 0.26, "7.5 eV": 0.16, "8 eV": 0.07}}, "thermodynamics": {"method": "Our harmonic sums over the modes of cells 1 and 2, in r²SCAN without spin, by our plane-wave PAW DFT code, at constant volume and with no part for electrons or spins.", "known_error": "They weren't checked against measurements. They leave out anharmonicity, expansion, the glass transition and the configurational entropy.", "heat_capacity_j_per_g_k": {"100 K": 0.145, "150 K": 0.195, "200 K": 0.226, "250 K": 0.245, "300 K": 0.258, "400 K": 0.274, "500 K": 0.283, "600 K": 0.287}, "vibrational_entropy_at_300_k_j_per_k_and_mole_of_atoms": 27.3, "zero_point_energy_mev_per_atom": 47.0}, "run_times": ["r²SCAN ground state and Kubo–Greenwood sums in our DFT code, 6 runs (100 atoms): 153 to 169 s each on 16 vCPUs (AMD EPYC).", "r²SCAN relaxation, perturbation theory and Allen–Feldman sums in our DFT code, 2 runs (100 atoms): 546 to 574 s each on 16 vCPUs (AMD EPYC)."]}